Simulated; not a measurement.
{"material": "Cr(110) on ZnTiO₃(10−14) (ilmenite structure)", "family": "metal films on oxides and halides", "design": {"metal": "Cr(110)", "substrate": "ZnTiO3(10-14)"}, "interface": "Cr(110) on ZnTiO₃(10−14) (ilmenite structure)", "metal_structure": "bcc", "model": "A clean film on a clean face, at 0 K. It is strained to a common cell with at least six of its atoms to a layer, and never to a smaller one or a multiple of that, even where the two lattices match, so it usually meets the face at many different sites. The work of adhesion is the work to part them, or twice the metal's surface energy if that is less. The contact angle follows from it by the Young–Dupré equation.", "method": "r²SCAN+rVV10 with PAW at 450 eV, in our DFT code. The learned potential PET-MAD searched for the face's reconstruction and the film's placing, and DFT relaxed the lowest that it found, with the ceramic's lower half held and the film's outer layers rigid. There is no dipole correction. Each material's crystal and surface energy, and an insulator's band edges, were calculated once beforehand, and aren't among this design's timed runs.", "check_against_measurements": {"summary": "The work of adhesion was compared with published wetting, mostly read at second hand (Harding 1970, Ogino 1973, Li 1992, Gladkikh 2015, and others). Nearly all is of liquid drops, whose works were divided by 0.78, the median ratio of the liquids' measured tensions to the calculated surface energies. On 46 pairs, changes were 0.73 J/m² off, against 0.84 for predicting none, but changes of substrate alone were no better than predicting none, and Fe, Co and Ni on silica came out about 1 J/m² too low. So the least change is supported only for a change of metal. A single contact angle, fitted to all pairs, does better, at 0.60. Pairs that reacted in the laboratory were left out, though some are allowed here, such as Ti on MgO. The angle was not scored, and the height and the barrier are unchecked. Three pairs that were found later, on Y₂O₃ and BaTiO₃, were missed by 0.4 to 0.6 J/m², and leave those figures nearly as they are. Only 16 of the listed crystals were compared, so the rest are unchecked, as are films of Sb, Bi and compounds.", "properties": {"work of adhesion": {"bar": "missed, with an error in a change of 0.73 J/m² where at most 0.45 was allowed, and 73% of signs right where 80% were needed", "least_change_taken_as_resolved": "0.8 J/m²"}}, "failed": {"a work of adhesion's change between two substrates": "an error in a change of 0.68 J/m², against a bar of 0.45 and 0.60 for predicting no change"}}, "warnings": ["A barrier below about 1 eV may be no barrier at all, since r²SCAN's Fermi level stops near its own conduction edge, which lies up to 0.8 eV below HSE06's.", "This method makes chromium far too magnetic, with 2.4 to 2.8 μB inside test films and a lattice constant of 2.945 Å in our DFT code, and 2.7 μB and 2.950 Å for the crystal in VASP, against a measured 0.62 μB and 2.884 Å (as quoted by Harris-Lee et al. 2021, arXiv:2103.02532). Held nonmagnetic, in cells of other strains, its surface energy was a quarter higher, and its work to part about 0.1 J/m² higher on three oxides and 1.0 higher on one nitride. So its values needn't be real chromium's.", "The pair was screened for reactions by a potential with no spin, which can miss this metal's.", "There is no Hubbard U, and no spin unless the metal is a magnet, so electrons that pass to the oxide's cations are poorly described."], "work_of_adhesion_J_per_m2": 2.18, "work_to_part_J_per_m2": 2.18, "work_to_part_before_sides_relax_J_per_m2": 4.28, "work_to_part_by_PET_MAD_J_per_m2": 2.35, "given_back_as_sides_relax_J_per_m2": {"film": 0.1, "ceramic": 2.0}, "contact_angle_degrees": 108, "metal_surface_energy_J_per_m2": 3.13, "ceramic_surface_energy_mean_of_both_faces_J_per_m2": 1.14, "first_layer_above_highest_ceramic_atom_angstrom": 1.31, "first_layer_to_nearest_ceramic_atom": {"Cr–O": {"least_angstrom": 1.97, "mean_angstrom": 2.28, "film_atoms": 6, "film_atoms_near_the_least": 4, "near_means_within_angstrom": 0.35}, "Cr–Ti": {"least_angstrom": 2.79, "mean_angstrom": 3.41, "film_atoms": 6, "film_atoms_near_the_least": 3, "near_means_within_angstrom": 0.35}, "Cr–Zn": {"least_angstrom": 2.61, "mean_angstrom": 2.95, "film_atoms": 6, "film_atoms_near_the_least": 4, "near_means_within_angstrom": 0.35}}, "in_the_top_angstrom_of_a_cell_of_the_bare_face": "3 O and 1 Ti", "area_angstrom2": 37.6, "film_principal_strains": [0.0314, -0.0081], "angle_as_laid_between_film_shortest_in_plane_bond_and_face_shortest_repeat_degrees": 0.0, "k_mesh": [5, 4, 1], "electron_barrier_with_HSE06_edges_eV": 0.93, "ceramic_HSE06_gap_on_its_mesh_eV": 4.86, "barrier_range_over_the_middle_atoms_eV": 0.19, "barrier_definition": "The bulk's HSE06 conduction edge, lined up on the electrostatic potential at the slab's middle atoms, less the slab's r²SCAN+rVV10 Fermi level. The range is the span of those atoms' line-ups. That span is between single sites of a thin, relaxed slab, and isn't the mean's error. In 173 test designs the innermost atoms alone moved the mean by at most about 0.25 eV.", "bulk_HSE06_and_r2SCAN_edges_seconds_on_16_CPUs": 42, "crystals": ["ZnTiO₃ is indexed in R-3, with a = 5.060 Å, c = 13.821 Å, as DFT relaxed it. It started from the Materials Project's entry mp-14142, which PET-MAD relaxed first."], "structure_relaxed_by_PET_MAD": {"cell_angstrom": [[-2.845, 4.184, 0.0], [-6.152, -4.184, 0.0], [0.0, 0.0, 28.785]], "elements": ["O", "O", "O", "Ti", "Zn", "Zn", "Ti", "O", "O", "O", "O", "O", "O", "Ti", "Zn", "Zn", "Ti", "O", "O", "O", "O", "O", "O", "Ti", "Zn", "Zn", "Ti", "O", "O", "O", "O", "O", "O", "Ti", "Zn", "Zn", "Ti", "O", "O", "O", "Cr", "Cr", "Cr", "Cr", "Cr", "Cr", "Cr", "Cr", "Cr", "Cr", "Cr", "Cr", "Cr", "Cr", "Cr", "Cr", "Cr", "Cr", "Cr", "Cr", "Cr", "Cr", "Cr", "Cr"], "positions_angstrom": [[-6.802, -0.407, 5.5], [-3.359, 2.969, 6.198], [-4.356, -2.062, 6.19], [-8.301, 0.17, 6.454], [-5.315, 2.352, 6.655], [-2.583, 1.361, 7.048], [-5.7, -1.007, 6.8], [-6.77, -2.7, 7.012], [-4.623, 0.599, 7.207], [-7.396, -0.216, 7.992], [-2.479, -0.523, 8.17], [-5.168, -1.37, 8.869], [-3.055, 1.973, 8.982], [-4.18, 0.177, 9.166], [-7.226, -1.888, 9.307], [-7.356, 1.056, 9.562], [-4.332, 3.15, 9.673], [-5.409, 1.385, 9.889], [-0.46, 0.512, 9.955], [-3.132, -0.254, 10.688], [-7.252, -0.706, 10.948], [-3.765, 2.726, 11.634], [-4.981, -2.348, 11.672], [-6.017, -4.114, 11.925], [-3.013, -2.056, 11.917], [-3.035, 0.994, 12.239], [-6.296, -1.268, 12.441], [-1.132, 1.222, 12.672], [-5.249, 0.364, 12.728], [-7.874, -0.378, 13.488], [-2.966, -0.907, 13.629], [-5.573, -1.674, 14.333], [-3.466, 1.676, 14.317], [-4.55, -0.153, 14.425], [-1.748, 2.341, 15.208], [-4.94, -3.406, 15.151], [-1.923, -1.487, 15.107], [-5.72, 1.062, 15.538], [-1.188, 0.034, 16.082], [-3.693, -0.57, 16.177], [-9.856, -1.372, 17.51], [-9.099, 1.234, 17.345], [-14.091, 0.096, 17.379], [-11.557, 0.643, 17.369], [-7.537, -0.774, 17.484], [-12.571, -2.227, 17.342], [-12.053, -0.71, 19.255], [-10.934, 2.07, 19.324], [-13.162, -3.461, 19.293], [-9.528, 0.03, 19.303], [-14.551, -1.382, 19.249], [-10.652, -2.798, 19.268], [-10.085, -1.402, 21.202], [-8.983, 1.387, 21.202], [-14.033, -0.008, 21.202], [-11.508, 0.69, 21.202], [-7.56, -0.705, 21.202], [-12.61, -2.099, 21.202], [-12.059, -0.705, 23.285], [-10.957, 2.084, 23.285], [-13.161, -3.494, 23.285], [-9.534, -0.008, 23.285], [-14.584, -1.402, 23.285], [-10.636, -2.797, 23.285]]}, "structure_relaxed_by_DFT": {"cell_angstrom": [[-2.845, 4.184, 0.0], [-6.152, -4.184, 0.0], [0.0, 0.0, 28.785]], "elements": ["O", "O", "O", "Ti", "Zn", "Zn", "Ti", "O", "O", "O", "O", "O", "O", "Ti", "Zn", "Zn", "Ti", "O", "O", "O", "O", "O", "O", "Ti", "Zn", "Zn", "Ti", "O", "O", "O", "O", "O", "O", "Ti", "Zn", "Zn", "Ti", "O", "O", "O", "Cr", "Cr", "Cr", "Cr", "Cr", "Cr", "Cr", "Cr", "Cr", "Cr", "Cr", "Cr", "Cr", "Cr", "Cr", "Cr", "Cr", "Cr", "Cr", "Cr", "Cr", "Cr", "Cr", "Cr"], "positions_angstrom": [[-6.802, -0.407, 5.5], [-3.359, 2.969, 6.198], [-4.356, -2.062, 6.19], [-8.301, 0.17, 6.454], [-5.315, 2.352, 6.655], [-2.583, 1.361, 7.048], [-5.7, -1.007, 6.8], [-6.77, -2.7, 7.012], [-4.623, 0.599, 7.207], [-7.396, -0.216, 7.992], [-2.479, -0.523, 8.17], [-5.168, -1.37, 8.869], [-3.055, 1.973, 8.982], [-4.18, 0.177, 9.166], [-7.226, -1.888, 9.307], [-7.356, 1.056, 9.562], [-4.332, 3.15, 9.673], [-5.409, 1.385, 9.889], [-0.46, 0.512, 9.955], [-3.132, -0.254, 10.688], [-7.246, -0.694, 10.932], [-3.758, 2.72, 11.61], [-4.985, -2.348, 11.643], [-6.014, -4.113, 11.942], [-3.032, -2.058, 11.913], [-3.027, 0.998, 12.273], [-6.274, -1.243, 12.444], [-1.119, 1.228, 12.669], [-5.272, 0.384, 12.709], [-7.878, -0.387, 13.477], [-2.966, -0.819, 13.544], [-5.573, -1.652, 14.325], [-3.48, 1.713, 14.328], [-4.576, -0.097, 14.468], [-1.711, 2.295, 15.233], [-4.986, -3.416, 15.159], [-2.01, -1.44, 15.005], [-5.727, 1.091, 15.528], [-1.199, -0.057, 15.994], [-3.676, -0.596, 16.141], [-9.856, -1.365, 17.541], [-8.971, 1.352, 17.458], [-14.042, -0.006, 17.427], [-11.498, 0.659, 17.372], [-7.465, -0.742, 17.538], [-12.61, -2.195, 17.398], [-12.005, -0.741, 19.528], [-10.881, 2.031, 19.56], [-13.084, -3.528, 19.552], [-9.468, -0.038, 19.575], [-14.505, -1.448, 19.529], [-10.566, -2.831, 19.518], [-10.01, -1.444, 21.629], [-8.908, 1.345, 21.629], [-13.958, -0.049, 21.629], [-11.433, 0.648, 21.629], [-7.485, -0.746, 21.629], [-12.535, -2.141, 21.629], [-11.984, -0.746, 23.711], [-10.882, 2.043, 23.711], [-13.087, -3.536, 23.711], [-9.459, -0.049, 23.711], [-14.509, -1.444, 23.711], [-10.562, -2.838, 23.711]]}, "run_times": ["search of a film's placings with PET-MAD (64 atoms): 80 s on 16 vCPUs (AMD EPYC).", "r²SCAN+rVV10 relaxation of a slab in our DFT code, 6 runs (24 to 64 atoms): 40 to 760 s each on 16 vCPUs (AMD EPYC).", "r²SCAN+rVV10 levels of a slab in our DFT code (64 atoms): 111 s on 16 vCPUs (AMD EPYC)."]}